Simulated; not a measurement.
{"material": "amorphous Si₀.₆Be₀.₄O₁.₆ on GaN", "family": "amorphous insulators on GaN and silicon carbide", "design": {"channel": "GaN", "host": "Si", "guest": "Be", "share": 0.4, "nitrogen": 0}, "what": "one periodic stack of amorphous Si₀.₆Be₀.₄O₁.₆ and GaN(0001), with two interfaces", "formula": "Be20Ga120H18N120O89Si30", "method": "Quenched from the melt with the learned potential PET-MAD, and partly relaxed in r²SCAN with the channel's inner planes held. The barriers use this stack's line-up, HSE06 edges for the channel, and dielectric-dependent PBE0 edges for the vibrating glass. The channel is two mirrored halves, whose backs are capped with hydrogen and face each other across a gap.", "check_against_measurements": {"summary": "Barriers for holes were compared with 18 photoemission values from three groups, mostly of simple oxides on GaN. A change of insulator within one group's values was 0.63 eV off, against 1.03 eV for predicting no change, but among the metal oxides alone it was hardly better than predicting no change. Barriers for electrons failed the same check (1.6 eV off, no better than no change), and oxynitrides, the interface's own dipole and the other properties are unchecked.", "properties": {"barrier for holes": {"bar": "missed, with an error in a change of 0.63 eV, where 0.5 was allowed and predicting no change gives 1.03", "least_change_taken_as_resolved": "0.65 eV"}}, "failed": {"barrier for electrons": "an error in a change of 1.63 eV, against a bar of 0.50 and 1.60 for predicting no change"}}, "known_limit": "Against 12 measured cases on GaN and SiC, ten of this method's conduction edges were within about 0.8 eV, as often high as low. MgO's was about 3 eV too low, and that of an oxide of Al and Ti 1.5 eV too high. So a change in the barrier for electrons between insulators was no better than predicting none.", "caveats": ["By our own rule, a cell is partly crystallised if its cations' strongest Bragg peak is over half a perfect crystal's. Glassy ones have 0.15 to 0.4 of it, and some lie between.", "The hybrid's gaps of these glasses can miss those of real films by about 2 eV either way. Silica's is 9.9 eV against a measured 8.9 (Afanas'ev and Stesmans, 2000), and MgO's barriers on GaN are 2.3 eV for holes and 0.1 for electrons, against a measured 1.2 and 2.8 (Supardan and colleagues, 2019)."], "against_photoemission": "This very pair wasn't compared. In the check's SiO₂ on GaN, the barrier for holes is within 0.1 eV of the median of 2 series of measurements (whose values span 1.2 eV). This design may miss by another amount.", "quench_ps": 13.8, "partly_crystallised": false, "strongest_bragg_peak_of_the_cations": 0.178, "barriers_ev": {"electrons": 3.684, "holes": 2.436}, "r2scan_gap_at_one_k_point_ev": 1.616, "largest_force_left_ev_angstrom": 0.047, "structure_from_learned_potential": {"lattice_angstrom": [[9.567, 5.524, 0.0], [-9.567, 5.524, 0.0], [0.0, 0.0, 47.072]], "sites_fractional": [["Ga", 0.9976, 0.497, 0.5923], ["Ga", 0.1471, 0.8247, 0.5961], ["Ga", 0.9947, 0.0045, 0.5965], ["Ga", 0.173, 0.3369, 0.5977], ["Ga", 0.3281, 0.6711, 0.5968], ["Ga", 0.3325, 0.1678, 0.5953], ["Ga", 0.5297, 0.5117, 0.5982], ["Ga", 0.6671, 0.8413, 0.595], ["Ga", 0.4965, 0.004, 0.5962], ["Ga", 0.6735, 0.3359, 0.5981], ["Ga", 0.8378, 0.6637, 0.6014], ["Ga", 0.833, 0.1694, 0.5911], ["N", 0.1648, 0.6658, 0.5813], ["N", 0.3222, 0.994, 0.5833], ["N", 0.165, 0.1687, 0.5825], ["N", 0.3454, 0.5084, 0.5862], ["N", 0.494, 0.835, 0.5835], ["N", 0.5064, 0.3356, 0.5835], ["N", 0.6755, 0.6805, 0.5821], ["N", 0.8326, 0.0046, 0.5802], ["N", 0.6642, 0.1677, 0.5814], ["N", 0.8337, 0.5018, 0.5821], ["N", 0.9903, 0.8379, 0.5824], ["N", 0.0066, 0.3347, 0.5814], ["Ga", 0.1672, 0.6673, 0.5403], ["Ga", 0.3311, 0.9987, 0.5415], ["Ga", 0.1656, 0.1664, 0.5413], ["Ga", 0.336, 0.5015, 0.5425], ["Ga", 0.4992, 0.8335, 0.5414], ["Ga", 0.5015, 0.3342, 0.5416], ["Ga", 0.6686, 0.6685, 0.5414], ["Ga", 0.8337, 0.9996, 0.5399], ["Ga", 0.6656, 0.1672, 0.5405], ["Ga", 0.8322, 0.501, 0.5411], ["Ga", 0.9973, 0.8332, 0.5415], ["Ga", 0.0019, 0.3336, 0.5401], ["N", 0.0, 0.5, 0.5273], ["N", 0.1667, 0.8333, 0.5273], ["N", 0.0, 0.0, 0.5273], ["N", 0.1667, 0.3333, 0.5273], ["N", 0.3333, 0.6667, 0.5273], ["N", 0.3333, 0.1667, 0.5273], ["N", 0.5, 0.5, 0.5273], ["N", 0.6667, 0.8333, 0.5273], ["N", 0.5, 0.0, 0.5273], ["N", 0.6667, 0.3333, 0.5273], ["N", 0.8333, 0.6667, 0.5273], ["N", 0.8333, 0.1667, 0.5273], ["Ga", 0.0, 0.5, 0.4857], ["Ga", 0.1667, 0.8333, 0.4857], ["Ga", 0.0, 0.0, 0.4857], ["Ga", 0.1667, 0.3333, 0.4857], ["Ga", 0.3333, 0.6667, 0.4857], ["Ga", 0.3333, 0.1667, 0.4857], ["Ga", 0.5, 0.5, 0.4857], ["Ga", 0.6667, 0.8333, 0.4857], ["Ga", 0.5, 0.0, 0.4857], ["Ga", 0.6667, 0.3333, 0.4857], ["Ga", 0.8333, 0.6667, 0.4857], ["Ga", 0.8333, 0.1667, 0.4857], ["N", 0.1667, 0.6667, 0.4721], ["N", 0.3333, 1.0, 0.4721], ["N", 0.1667, 0.1667, 0.4721], ["N", 0.3333, 0.5, 0.4721], ["N", 0.5, 0.8333, 0.4721], ["N", 0.5, 0.3333, 0.4721], ["N", 0.6667, 0.6667, 0.4721], ["N", 0.8333, 1.0, 0.4721], ["N", 0.6667, 0.1667, 0.4721], ["N", 0.8333, 0.5, 0.4721], ["N", 0.0, 0.8333, 0.4721], ["N", 1.0, 0.3333, 0.4721], ["Ga", 0.1667, 0.6667, 0.4305], ["Ga", 0.3333, 1.0, 0.4305], ["Ga", 0.1667, 0.1667, 0.4305], ["Ga", 0.3333, 0.5, 0.4305], ["Ga", 0.5, 0.8333, 0.4305], ["Ga", 0.5, 0.3333, 0.4305], ["Ga", 0.6667, 0.6667, 0.4305], ["Ga", 0.8333, 1.0, 0.4305], ["Ga", 0.6667, 0.1667, 0.4305], ["Ga", 0.8333, 0.5, 0.4305], ["Ga", 0.0, 0.8333, 0.4305], ["Ga", 1.0, 0.3333, 0.4305], ["N", 0.0, 0.5, 0.4169], ["N", 0.1667, 0.8333, 0.4169], ["N", 0.0, 0.0, 0.4169], ["N", 0.1667, 0.3333, 0.4169], ["N", 0.3333, 0.6667, 0.4169], ["N", 0.3333, 0.1667, 0.4169], ["N", 0.5, 0.5, 0.4169], ["N", 0.6667, 0.8333, 0.4169], ["N", 0.5, 0.0, 0.4169], ["N", 0.6667, 0.3333, 0.4169], ["N", 0.8333, 0.6667, 0.4169], ["N", 0.8333, 0.1667, 0.4169], ["Ga", 0.0, 0.5, 0.3754], ["Ga", 0.1667, 0.8333, 0.3754], ["Ga", 0.0, 0.0, 0.3754], ["Ga", 0.1667, 0.3333, 0.3754], ["Ga", 0.3333, 0.6667, 0.3754], ["Ga", 0.3333, 0.1667, 0.3754], ["Ga", 0.5, 0.5, 0.3754], ["Ga", 0.6667, 0.8333, 0.3754], ["Ga", 0.5, 0.0, 0.3754], ["Ga", 0.6667, 0.3333, 0.3754], ["Ga", 0.8333, 0.6667, 0.3754], ["Ga", 0.8333, 0.1667, 0.3754], ["N", 0.1667, 0.6667, 0.3618], ["N", 0.3333, 1.0, 0.3618], ["N", 0.1667, 0.1667, 0.3618], ["N", 0.3333, 0.5, 0.3618], ["N", 0.5, 0.8333, 0.3618], ["N", 0.5, 0.3333, 0.3618], ["N", 0.6667, 0.6667, 0.3618], ["N", 0.8333, 1.0, 0.3618], ["N", 0.6667, 0.1667, 0.3618], ["N", 0.8333, 0.5, 0.3618], ["N", 0.0, 0.8333, 0.3618], ["N", 1.0, 0.3333, 0.3618], ["H", 0.3333, 1.0, 0.3401], ["H", 0.1667, 0.1667, 0.3401], ["H", 0.3333, 0.5, 0.3401], ["H", 0.5, 0.8333, 0.3401], ["H", 0.6667, 0.6667, 0.3401], ["H", 0.6667, 0.1667, 0.3401], ["H", 0.8333, 0.5, 0.3401], ["H", 0.0, 0.8333, 0.3401], ["H", 1.0, 0.3333, 0.3401], ["Ga", 0.0053, 0.5028, 0.9997], ["Ga", 0.1669, 0.8394, 0.0006], ["Ga", 0.0097, 0.0179, 0.9975], ["Ga", 0.1563, 0.319, 0.0006], ["Ga", 0.3293, 0.6646, 0.0066], ["Ga", 0.3376, 0.167, 0.0041], ["Ga", 0.4982, 0.4971, 0.9991], ["Ga", 0.6712, 0.8389, 0.0012], ["Ga", 0.4994, 0.0021, 0.0003], ["Ga", 0.6658, 0.3359, 0.999], ["Ga", 0.8351, 0.6703, 0.9991], ["Ga", 0.8381, 0.1721, 0.001], ["N", 0.1668, 0.6717, 0.0144], ["N", 0.3364, 0.998, 0.0151], ["N", 0.1734, 0.166, 0.0167], ["N", 0.3269, 0.4946, 0.0123], ["N", 0.5003, 0.8321, 0.0133], ["N", 0.5074, 0.3387, 0.0149], ["N", 0.6638, 0.6681, 0.0125], ["N", 0.8361, 0.0035, 0.0138], ["N", 0.6671, 0.1711, 0.0131], ["N", 0.8351, 0.5002, 0.0118], ["N", 0.9985, 0.838, 0.0133], ["N", 0.9998, 0.3374, 0.0149], ["Ga", 0.1649, 0.6674, 0.056], ["Ga", 0.3335, 0.9992, 0.0558], ["Ga", 0.1663, 0.1654, 0.0565], ["Ga", 0.3324, 0.497, 0.0553], ["Ga", 0.5016, 0.8347, 0.0559], ["Ga", 0.5018, 0.3342, 0.0557], ["Ga", 0.6666, 0.6666, 0.0546], ["Ga", 0.8354, 0.001, 0.0551], ["Ga", 0.667, 0.1681, 0.0549], ["Ga", 0.8334, 0.4997, 0.0544], ["Ga", 0.9996, 0.8346, 0.0545], ["Ga", 1.0, 0.3339, 0.0556], ["N", 0.0, 0.5, 0.0688], ["N", 0.1667, 0.8333, 0.0688], ["N", 0.0, 0.0, 0.0688], ["N", 0.1667, 0.3333, 0.0688], ["N", 0.3333, 0.6667, 0.0688], ["N", 0.3333, 0.1667, 0.0688], ["N", 0.5, 0.5, 0.0688], ["N", 0.6667, 0.8333, 0.0688], ["N", 0.5, 0.0, 0.0688], ["N", 0.6667, 0.3333, 0.0688], ["N", 0.8333, 0.6667, 0.0688], ["N", 0.8333, 0.1667, 0.0688], ["Ga", 0.0, 0.5, 0.1103], ["Ga", 0.1667, 0.8333, 0.1103], ["Ga", 0.0, 0.0, 0.1103], ["Ga", 0.1667, 0.3333, 0.1103], ["Ga", 0.3333, 0.6667, 0.1103], ["Ga", 0.3333, 0.1667, 0.1103], ["Ga", 0.5, 0.5, 0.1103], ["Ga", 0.6667, 0.8333, 0.1103], ["Ga", 0.5, 0.0, 0.1103], ["Ga", 0.6667, 0.3333, 0.1103], ["Ga", 0.8333, 0.6667, 0.1103], ["Ga", 0.8333, 0.1667, 0.1103], ["N", 0.1667, 0.6667, 0.1239], ["N", 0.3333, 1.0, 0.1239], ["N", 0.1667, 0.1667, 0.1239], ["N", 0.3333, 0.5, 0.1239], ["N", 0.5, 0.8333, 0.1239], ["N", 0.5, 0.3333, 0.1239], ["N", 0.6667, 0.6667, 0.1239], ["N", 0.8333, 1.0, 0.1239], ["N", 0.6667, 0.1667, 0.1239], ["N", 0.8333, 0.5, 0.1239], ["N", 0.0, 0.8333, 0.1239], ["N", 1.0, 0.3333, 0.1239], ["Ga", 0.1667, 0.6667, 0.1655], ["Ga", 0.3333, 1.0, 0.1655], ["Ga", 0.1667, 0.1667, 0.1655], ["Ga", 0.3333, 0.5, 0.1655], ["Ga", 0.5, 0.8333, 0.1655], ["Ga", 0.5, 0.3333, 0.1655], ["Ga", 0.6667, 0.6667, 0.1655], ["Ga", 0.8333, 1.0, 0.1655], ["Ga", 0.6667, 0.1667, 0.1655], ["Ga", 0.8333, 0.5, 0.1655], ["Ga", 0.0, 0.8333, 0.1655], ["Ga", 1.0, 0.3333, 0.1655], ["N", 0.0, 0.5, 0.1791], ["N", 0.1667, 0.8333, 0.1791], ["N", 0.0, 0.0, 0.1791], ["N", 0.1667, 0.3333, 0.1791], ["N", 0.3333, 0.6667, 0.1791], ["N", 0.3333, 0.1667, 0.1791], ["N", 0.5, 0.5, 0.1791], ["N", 0.6667, 0.8333, 0.1791], ["N", 0.5, 0.0, 0.1791], ["N", 0.6667, 0.3333, 0.1791], ["N", 0.8333, 0.6667, 0.1791], ["N", 0.8333, 0.1667, 0.1791], ["Ga", 0.0, 0.5, 0.2207], ["Ga", 0.1667, 0.8333, 0.2207], ["Ga", 0.0, 0.0, 0.2207], ["Ga", 0.1667, 0.3333, 0.2207], ["Ga", 0.3333, 0.6667, 0.2207], ["Ga", 0.3333, 0.1667, 0.2207], ["Ga", 0.5, 0.5, 0.2207], ["Ga", 0.6667, 0.8333, 0.2207], ["Ga", 0.5, 0.0, 0.2207], ["Ga", 0.6667, 0.3333, 0.2207], ["Ga", 0.8333, 0.6667, 0.2207], ["Ga", 0.8333, 0.1667, 0.2207], ["N", 0.1667, 0.6667, 0.2343], ["N", 0.3333, 1.0, 0.2343], ["N", 0.1667, 0.1667, 0.2343], ["N", 0.3333, 0.5, 0.2343], ["N", 0.5, 0.8333, 0.2343], ["N", 0.5, 0.3333, 0.2343], ["N", 0.6667, 0.6667, 0.2343], ["N", 0.8333, 1.0, 0.2343], ["N", 0.6667, 0.1667, 0.2343], ["N", 0.8333, 0.5, 0.2343], ["N", 0.0, 0.8333, 0.2343], ["N", 1.0, 0.3333, 0.2343], ["H", 0.3333, 1.0, 0.256], ["H", 0.1667, 0.1667, 0.256], ["H", 0.3333, 0.5, 0.256], ["H", 0.5, 0.8333, 0.256], ["H", 0.6667, 0.6667, 0.256], ["H", 0.6667, 0.1667, 0.256], ["H", 0.8333, 0.5, 0.256], ["H", 0.0, 0.8333, 0.256], ["H", 1.0, 0.3333, 0.256], ["Si", 0.8666, 0.3286, 0.6463], ["O", 0.1932, 0.3402, 0.6368], ["O", 0.7706, 0.777, 0.9204], ["O", 0.0782, 0.4239, 0.7212], ["O", 0.2842, 0.8725, 0.8262], ["O", 0.1825, 0.2357, 0.8904], ["O", 0.9254, 0.1826, 0.8784], ["O", 0.5316, 0.8945, 0.8359], ["Si", 0.0399, 0.5996, 0.774], ["O", 0.2703, 0.9099, 0.7688], ["Si", 0.1838, 0.5927, 0.8778], ["Si", 0.9858, 0.4695, 0.8276], ["O", 0.6112, 0.7354, 0.7408], ["Si", 0.4468, 0.3083, 0.9483], ["O", 0.0565, 0.7204, 0.7943], ["Si", 0.7021, 0.3723, 0.9208], ["O", 0.7924, 0.6259, 0.9621], ["O", 0.7092, 0.6599, 0.7825], ["O", 0.6486, 0.3749, 0.7868], ["O", 0.5659, 0.2732, 0.8413], ["O", 0.9552, 0.0083, 0.635], ["O", 0.6857, 0.7783, 0.8297], ["Si", 0.4659, 0.0337, 0.6657], ["Si", 0.6069, 0.8723, 0.7521], ["O", 0.1175, 0.5883, 0.9091], ["Be", 0.7577, 0.3617, 0.7642], ["O", 0.3468, 0.1712, 0.9665], ["Si", 0.4749, 0.5627, 0.6808], ["O", 0.7624, 0.629, 0.7271], ["O", 0.1756, 0.8551, 0.9626], ["Be", 0.8277, 0.0895, 0.9023], ["O", 0.3642, 0.3924, 0.848], ["Be", 0.6546, 0.5228, 0.6603], ["O", 0.9139, 0.0615, 0.9252], ["O", 0.4592, 0.5732, 0.8066], ["O", 0.4943, 0.0487, 0.6328], ["O", 0.3208, 0.025, 0.6759], ["O", 0.9713, 0.591, 0.706], ["O", 0.4023, 0.2818, 0.9163], ["O", 0.679, 0.5521, 0.6278], ["Be", 0.3708, 0.4212, 0.7349], ["O", 0.8967, 0.4938, 0.7602], ["O", 0.6246, 0.2571, 0.8968], ["O", 0.7029, 0.4485, 0.6851], ["O", 0.2257, 0.6639, 0.6925], ["O", 0.7321, 0.3303, 0.6347], ["O", 0.2162, 0.1987, 0.6808], ["O", 0.9846, 0.7449, 0.9225], ["O", 0.0428, 0.3287, 0.9255], ["O", 0.7464, 0.0132, 0.7372], ["Si", 0.3899, 0.8817, 0.8497], ["Be", 0.9831, 0.3063, 0.7004], ["O", 0.717, 0.1749, 0.8554], ["O", 0.4472, 0.429, 0.6604], ["O", 0.6134, 0.3253, 0.9521], ["Be", 0.973, 0.1986, 0.9464], ["O", 0.3946, 0.5158, 0.7098], ["O", 0.6713, 0.3114, 0.7313], ["Be", 0.0823, 0.2877, 0.7411], ["O", 0.3347, 0.1971, 0.633], ["Si", 0.3505, 0.4086, 0.8152], ["Si", 0.6636, 0.9051, 0.8197], ["Si", 0.2951, 0.1268, 0.6965], ["O", 0.9824, 0.1782, 0.715], ["O", 0.9693, 0.9168, 0.9595], ["Si", 0.6711, 0.0311, 0.9476], ["Si", 0.6051, 0.2959, 0.6999], ["Be", 0.8207, 0.1587, 0.7604], ["O", 0.2582, 0.7054, 0.6368], ["O", 0.6778, 0.8979, 0.632], ["O", 0.2251, 0.0396, 0.7251], ["O", 0.6813, 0.0354, 0.914], ["Be", 0.8194, 0.5433, 0.7096], ["Si", 0.3406, 0.7298, 0.6673], ["Si", 0.0239, 0.4649, 0.9314], ["Si", 0.8557, 0.1747, 0.8476], ["O", 0.4613, 0.8624, 0.7456], ["O", 0.6539, 0.5305, 0.831], ["Be", 0.2297, 0.246, 0.7788], ["O", 0.3196, 0.7433, 0.8711], ["O", 0.4435, 0.1699, 0.7598], ["Si", 0.6484, 0.6145, 0.7509], ["Be", 0.2729, 0.3655, 0.8724], ["O", 0.9671, 0.3106, 0.8292], ["Be", 0.4983, 0.3304, 0.773], ["O", 0.8636, 0.8859, 0.71], ["O", 0.6456, 0.9019, 0.7855], ["O", 0.4495, 0.8869, 0.6765], ["O", 0.7093, 0.9008, 0.9602], ["O", 0.3901, 0.3141, 0.7954], ["Si", 0.6705, 0.4007, 0.8209], ["Be", 0.0898, 0.6352, 0.6381], ["Si", 0.2897, 0.2879, 0.6517], ["O", 0.7227, 0.5219, 0.9108], ["Si", 0.8179, 0.6617, 0.9287], ["O", 0.1911, 0.3388, 0.8028], ["O", 0.9754, 0.2454, 0.768], ["O", 0.0506, 0.1888, 0.9729], ["Be", 0.0834, 0.2937, 0.8942], ["O", 0.8127, 0.0408, 0.8282], ["O", 0.896, 0.3239, 0.6789], ["O", 0.0269, 0.7198, 0.6269], ["O", 0.005, 0.4715, 0.6331], ["O", 0.514, 0.4575, 0.751], ["O", 0.1939, 0.4513, 0.878], ["Si", 0.274, 0.0539, 0.7583], ["Be", 0.1996, 0.8478, 0.7999], ["Si", 0.8524, 0.0223, 0.7092], ["O", 0.0721, 0.5003, 0.7972], ["O", 0.1727, 0.0181, 0.9187], ["O", 0.7114, 0.1951, 0.7691], ["O", 0.1795, 0.0866, 0.7783], ["O", 0.528, 0.9939, 0.9624], ["O", 0.4462, 0.2632, 0.7044], ["Be", 0.2509, 0.1693, 0.9076], ["O", 0.0686, 0.5152, 0.9636], ["Be", 0.757, 0.7362, 0.7044], ["O", 0.0675, 0.5678, 0.8536], ["Si", 0.5816, 0.1804, 0.8661], ["Si", 0.1024, 0.5788, 0.7152], ["Be", 0.3111, 0.8153, 0.7519], ["Si", 0.6258, 0.635, 0.8124], ["Si", 0.8412, 0.9114, 0.9403], ["O", 0.857, 0.4029, 0.9279], ["O", 0.4474, 0.0257, 0.8686], ["O", 0.811, 0.1682, 0.9614], ["Si", 0.0957, 0.8896, 0.9386], ["Si", 0.8215, 0.0193, 0.645], ["O", 0.8328, 0.4464, 0.8263], ["O", 0.4633, 0.4513, 0.962], ["O", 0.2327, 0.3168, 0.7486], ["O", 0.8536, 0.1798, 0.6322], ["Be", 0.5848, 0.1805, 0.7524], ["O", 0.1654, 0.6606, 0.7478], ["O", 0.4263, 0.6512, 0.662], ["O", 0.6472, 0.6461, 0.6805], ["O", 0.7939, 0.031, 0.6783], ["Be", 0.0542, 0.3329, 0.7945], ["O", 0.5919, 0.1601, 0.6839]]}, "structure_after_r2scan": {"lattice_angstrom": [[9.567, 5.524, 0.0], [-9.567, 5.524, 0.0], [0.0, 0.0, 47.072]], "sites_fractional": [["Ga", 0.9974, 0.4948, 0.5925], ["Ga", 0.147, 0.8219, 0.5962], ["Ga", 0.9947, 0.0017, 0.5964], ["Ga", 0.1715, 0.333, 0.5977], ["Ga", 0.3279, 0.6687, 0.5968], ["Ga", 0.3313, 0.1644, 0.5949], ["Ga", 0.5277, 0.5084, 0.5982], ["Ga", 0.6665, 0.8383, 0.5946], ["Ga", 0.4957, 0.0011, 0.5957], ["Ga", 0.6729, 0.3334, 0.598], ["Ga", 0.8361, 0.6604, 0.601], ["Ga", 0.8321, 0.1664, 0.5912], ["N", 0.1645, 0.6632, 0.5812], ["N", 0.3219, 0.9914, 0.5831], ["N", 0.1642, 0.1661, 0.5822], ["N", 0.3441, 0.5052, 0.5864], ["N", 0.4938, 0.8325, 0.5832], ["N", 0.5055, 0.3331, 0.5835], ["N", 0.6745, 0.6769, 0.5821], ["N", 0.8323, 0.0022, 0.5801], ["N", 0.6638, 0.1652, 0.5814], ["N", 0.8336, 0.4995, 0.582], ["N", 0.99, 0.835, 0.5824], ["N", 0.0056, 0.3321, 0.5814], ["Ga", 0.1671, 0.667, 0.5403], ["Ga", 0.3309, 0.9982, 0.5415], ["Ga", 0.1654, 0.1661, 0.5412], ["Ga", 0.3358, 0.5011, 0.5426], ["Ga", 0.499, 0.8332, 0.5413], ["Ga", 0.5015, 0.334, 0.5417], ["Ga", 0.6685, 0.6682, 0.5414], ["Ga", 0.8338, 0.9996, 0.5399], ["Ga", 0.6656, 0.167, 0.5405], ["Ga", 0.8324, 0.5008, 0.5411], ["Ga", 0.9973, 0.8331, 0.5415], ["Ga", 0.0019, 0.3334, 0.5402], ["N", 0.0, 0.5, 0.5273], ["N", 0.1667, 0.8333, 0.5273], ["N", 0.0, 0.0, 0.5273], ["N", 0.1667, 0.3333, 0.5273], ["N", 0.3333, 0.6667, 0.5273], ["N", 0.3333, 0.1667, 0.5273], ["N", 0.5, 0.5, 0.5273], ["N", 0.6667, 0.8333, 0.5273], ["N", 0.5, 0.0, 0.5273], ["N", 0.6667, 0.3333, 0.5273], ["N", 0.8333, 0.6667, 0.5273], ["N", 0.8333, 0.1667, 0.5273], ["Ga", 0.0, 0.5, 0.4857], ["Ga", 0.1667, 0.8333, 0.4857], ["Ga", 0.0, 0.0, 0.4857], ["Ga", 0.1667, 0.3333, 0.4857], ["Ga", 0.3333, 0.6667, 0.4857], ["Ga", 0.3333, 0.1667, 0.4857], ["Ga", 0.5, 0.5, 0.4857], ["Ga", 0.6667, 0.8333, 0.4857], ["Ga", 0.5, 0.0, 0.4857], ["Ga", 0.6667, 0.3333, 0.4857], ["Ga", 0.8333, 0.6667, 0.4857], ["Ga", 0.8333, 0.1667, 0.4857], ["N", 0.1667, 0.6667, 0.4721], ["N", 0.3333, 1.0, 0.4721], ["N", 0.1667, 0.1667, 0.4721], ["N", 0.3333, 0.5, 0.4721], ["N", 0.5, 0.8333, 0.4721], ["N", 0.5, 0.3333, 0.4721], ["N", 0.6667, 0.6667, 0.4721], ["N", 0.8333, 1.0, 0.4721], ["N", 0.6667, 0.1667, 0.4721], ["N", 0.8333, 0.5, 0.4721], ["N", 0.0, 0.8333, 0.4721], ["N", 1.0, 0.3333, 0.4721], ["Ga", 0.1667, 0.6667, 0.4305], ["Ga", 0.3333, 1.0, 0.4305], ["Ga", 0.1667, 0.1667, 0.4305], ["Ga", 0.3333, 0.5, 0.4305], ["Ga", 0.5, 0.8333, 0.4305], ["Ga", 0.5, 0.3333, 0.4305], ["Ga", 0.6667, 0.6667, 0.4305], ["Ga", 0.8333, 1.0, 0.4305], ["Ga", 0.6667, 0.1667, 0.4305], ["Ga", 0.8333, 0.5, 0.4305], ["Ga", 0.0, 0.8333, 0.4305], ["Ga", 1.0, 0.3333, 0.4305], ["N", 0.0, 0.5, 0.4169], ["N", 0.1667, 0.8333, 0.4169], ["N", 0.0, 0.0, 0.4169], ["N", 0.1667, 0.3333, 0.4169], ["N", 0.3333, 0.6667, 0.4169], ["N", 0.3333, 0.1667, 0.4169], ["N", 0.5, 0.5, 0.4169], ["N", 0.6667, 0.8333, 0.4169], ["N", 0.5, 0.0, 0.4169], ["N", 0.6667, 0.3333, 0.4169], ["N", 0.8333, 0.6667, 0.4169], ["N", 0.8333, 0.1667, 0.4169], ["Ga", 0.0, 0.5, 0.3754], ["Ga", 0.1667, 0.8333, 0.3754], ["Ga", 0.0, 0.0, 0.3754], ["Ga", 0.1667, 0.3333, 0.3754], ["Ga", 0.3333, 0.6667, 0.3754], ["Ga", 0.3333, 0.1667, 0.3754], ["Ga", 0.5, 0.5, 0.3754], ["Ga", 0.6667, 0.8333, 0.3754], ["Ga", 0.5, 0.0, 0.3754], ["Ga", 0.6667, 0.3333, 0.3754], ["Ga", 0.8333, 0.6667, 0.3754], ["Ga", 0.8333, 0.1667, 0.3754], ["N", 0.1667, 0.6667, 0.3618], ["N", 0.3333, 1.0, 0.3618], ["N", 0.1667, 0.1667, 0.3618], ["N", 0.3333, 0.5, 0.3618], ["N", 0.5, 0.8333, 0.3618], ["N", 0.5, 0.3333, 0.3618], ["N", 0.6667, 0.6667, 0.3618], ["N", 0.8333, 1.0, 0.3618], ["N", 0.6667, 0.1667, 0.3618], ["N", 0.8333, 0.5, 0.3618], ["N", 0.0, 0.8333, 0.3618], ["N", 1.0, 0.3333, 0.3618], ["H", 0.3333, 1.0, 0.3401], ["H", 0.1667, 0.1667, 0.3401], ["H", 0.3333, 0.5, 0.3401], ["H", 0.5, 0.8333, 0.3401], ["H", 0.6667, 0.6667, 0.3401], ["H", 0.6667, 0.1667, 0.3401], ["H", 0.8333, 0.5, 0.3401], ["H", 0.0, 0.8333, 0.3401], ["H", 1.0, 0.3333, 0.3401], ["Ga", 0.0051, 0.5013, 0.9994], ["Ga", 0.1663, 0.8382, 0.0002], ["Ga", 0.0094, 0.0168, 0.9973], ["Ga", 0.1558, 0.3174, 0.0001], ["Ga", 0.3296, 0.664, 0.0059], ["Ga", 0.3371, 0.166, 0.0037], ["Ga", 0.4977, 0.4956, 0.9984], ["Ga", 0.6711, 0.838, 0.0011], ["Ga", 0.499, 0.0012, 0.9998], ["Ga", 0.666, 0.3353, 0.9988], ["Ga", 0.8345, 0.6687, 0.9987], ["Ga", 0.8369, 0.1711, 0.0007], ["N", 0.1667, 0.6705, 0.0141], ["N", 0.336, 0.997, 0.0148], ["N", 0.1731, 0.1651, 0.0165], ["N", 0.327, 0.4938, 0.012], ["N", 0.5005, 0.8316, 0.0132], ["N", 0.5072, 0.3377, 0.0146], ["N", 0.6634, 0.6669, 0.0122], ["N", 0.8363, 0.003, 0.0136], ["N", 0.6666, 0.17, 0.013], ["N", 0.8356, 0.4997, 0.0118], ["N", 0.9981, 0.8371, 0.013], ["N", 0.9997, 0.3357, 0.0147], ["Ga", 0.1649, 0.6674, 0.0557], ["Ga", 0.3334, 0.9991, 0.0556], ["Ga", 0.1664, 0.1654, 0.0563], ["Ga", 0.3322, 0.4969, 0.055], ["Ga", 0.5014, 0.8346, 0.0557], ["Ga", 0.5017, 0.3341, 0.0555], ["Ga", 0.6664, 0.6664, 0.0544], ["Ga", 0.8355, 0.0011, 0.055], ["Ga", 0.6668, 0.1681, 0.0548], ["Ga", 0.8333, 0.4995, 0.0543], ["Ga", 0.9995, 0.8345, 0.0543], ["Ga", 0.9999, 0.3337, 0.0554], ["N", 0.0, 0.5, 0.0688], ["N", 0.1667, 0.8333, 0.0688], ["N", 0.0, 0.0, 0.0688], ["N", 0.1667, 0.3333, 0.0688], ["N", 0.3333, 0.6667, 0.0688], ["N", 0.3333, 0.1667, 0.0688], ["N", 0.5, 0.5, 0.0688], ["N", 0.6667, 0.8333, 0.0688], ["N", 0.5, 0.0, 0.0688], ["N", 0.6667, 0.3333, 0.0688], ["N", 0.8333, 0.6667, 0.0688], ["N", 0.8333, 0.1667, 0.0688], ["Ga", 0.0, 0.5, 0.1103], ["Ga", 0.1667, 0.8333, 0.1103], ["Ga", 0.0, 0.0, 0.1103], ["Ga", 0.1667, 0.3333, 0.1103], ["Ga", 0.3333, 0.6667, 0.1103], ["Ga", 0.3333, 0.1667, 0.1103], ["Ga", 0.5, 0.5, 0.1103], ["Ga", 0.6667, 0.8333, 0.1103], ["Ga", 0.5, 0.0, 0.1103], ["Ga", 0.6667, 0.3333, 0.1103], ["Ga", 0.8333, 0.6667, 0.1103], ["Ga", 0.8333, 0.1667, 0.1103], ["N", 0.1667, 0.6667, 0.1239], ["N", 0.3333, 1.0, 0.1239], ["N", 0.1667, 0.1667, 0.1239], ["N", 0.3333, 0.5, 0.1239], ["N", 0.5, 0.8333, 0.1239], ["N", 0.5, 0.3333, 0.1239], ["N", 0.6667, 0.6667, 0.1239], ["N", 0.8333, 1.0, 0.1239], ["N", 0.6667, 0.1667, 0.1239], ["N", 0.8333, 0.5, 0.1239], ["N", 0.0, 0.8333, 0.1239], ["N", 1.0, 0.3333, 0.1239], ["Ga", 0.1667, 0.6667, 0.1655], ["Ga", 0.3333, 1.0, 0.1655], ["Ga", 0.1667, 0.1667, 0.1655], ["Ga", 0.3333, 0.5, 0.1655], ["Ga", 0.5, 0.8333, 0.1655], ["Ga", 0.5, 0.3333, 0.1655], ["Ga", 0.6667, 0.6667, 0.1655], ["Ga", 0.8333, 1.0, 0.1655], ["Ga", 0.6667, 0.1667, 0.1655], ["Ga", 0.8333, 0.5, 0.1655], ["Ga", 0.0, 0.8333, 0.1655], ["Ga", 1.0, 0.3333, 0.1655], ["N", 0.0, 0.5, 0.1791], ["N", 0.1667, 0.8333, 0.1791], ["N", 0.0, 0.0, 0.1791], ["N", 0.1667, 0.3333, 0.1791], ["N", 0.3333, 0.6667, 0.1791], ["N", 0.3333, 0.1667, 0.1791], ["N", 0.5, 0.5, 0.1791], ["N", 0.6667, 0.8333, 0.1791], ["N", 0.5, 0.0, 0.1791], ["N", 0.6667, 0.3333, 0.1791], ["N", 0.8333, 0.6667, 0.1791], ["N", 0.8333, 0.1667, 0.1791], ["Ga", 0.0, 0.5, 0.2207], ["Ga", 0.1667, 0.8333, 0.2207], ["Ga", 0.0, 0.0, 0.2207], ["Ga", 0.1667, 0.3333, 0.2207], ["Ga", 0.3333, 0.6667, 0.2207], ["Ga", 0.3333, 0.1667, 0.2207], ["Ga", 0.5, 0.5, 0.2207], ["Ga", 0.6667, 0.8333, 0.2207], ["Ga", 0.5, 0.0, 0.2207], ["Ga", 0.6667, 0.3333, 0.2207], ["Ga", 0.8333, 0.6667, 0.2207], ["Ga", 0.8333, 0.1667, 0.2207], ["N", 0.1667, 0.6667, 0.2343], ["N", 0.3333, 1.0, 0.2343], ["N", 0.1667, 0.1667, 0.2343], ["N", 0.3333, 0.5, 0.2343], ["N", 0.5, 0.8333, 0.2343], ["N", 0.5, 0.3333, 0.2343], ["N", 0.6667, 0.6667, 0.2343], ["N", 0.8333, 1.0, 0.2343], ["N", 0.6667, 0.1667, 0.2343], ["N", 0.8333, 0.5, 0.2343], ["N", 0.0, 0.8333, 0.2343], ["N", 1.0, 0.3333, 0.2343], ["H", 0.3333, 1.0, 0.256], ["H", 0.1667, 0.1667, 0.256], ["H", 0.3333, 0.5, 0.256], ["H", 0.5, 0.8333, 0.256], ["H", 0.6667, 0.6667, 0.256], ["H", 0.6667, 0.1667, 0.256], ["H", 0.8333, 0.5, 0.256], ["H", 0.0, 0.8333, 0.256], ["H", 1.0, 0.3333, 0.256], ["Si", 0.8668, 0.3233, 0.6464], ["O", 0.1867, 0.3258, 0.6367], ["O", 0.7669, 0.7723, 0.9203], ["O", 0.0783, 0.4137, 0.7207], ["O", 0.2771, 0.8639, 0.8262], ["O", 0.1784, 0.2283, 0.8902], ["O", 0.9224, 0.1725, 0.8776], ["O", 0.5238, 0.8845, 0.8345], ["Si", 0.037, 0.5879, 0.7737], ["O", 0.2691, 0.8981, 0.7689], ["Si", 0.18, 0.5848, 0.8772], ["Si", 0.9819, 0.4588, 0.8273], ["O", 0.6099, 0.7239, 0.7395], ["Si", 0.4438, 0.3032, 0.9478], ["O", 0.0521, 0.7091, 0.7936], ["Si", 0.6974, 0.3676, 0.92], ["O", 0.7885, 0.6201, 0.9619], ["O", 0.7053, 0.6514, 0.7824], ["O", 0.6462, 0.3652, 0.7862], ["O", 0.5617, 0.2609, 0.8402], ["O", 0.9552, 0.0035, 0.6348], ["O", 0.6786, 0.7671, 0.8296], ["Si", 0.4659, 0.0222, 0.6656], ["Si", 0.6037, 0.8597, 0.7514], ["O", 0.1143, 0.5814, 0.9085], ["Be", 0.7556, 0.3496, 0.764], ["O", 0.3434, 0.1666, 0.966], ["Si", 0.4699, 0.5479, 0.6803], ["O", 0.7603, 0.6175, 0.7272], ["O", 0.1715, 0.848, 0.9621], ["Be", 0.8261, 0.0851, 0.9021], ["O", 0.3621, 0.3828, 0.848], ["Be", 0.6603, 0.5172, 0.6603], ["O", 0.912, 0.0564, 0.9248], ["O", 0.4544, 0.5607, 0.806], ["O", 0.4937, 0.0385, 0.6327], ["O", 0.3201, 0.0126, 0.6756], ["O", 0.9705, 0.5816, 0.7058], ["O", 0.3986, 0.2763, 0.9158], ["O", 0.6793, 0.5469, 0.6278], ["Be", 0.3672, 0.4092, 0.7346], ["O", 0.8948, 0.4808, 0.7597], ["O", 0.6194, 0.2528, 0.896], ["O", 0.7031, 0.4381, 0.685], ["O", 0.2237, 0.6528, 0.6921], ["O", 0.7335, 0.3254, 0.6342], ["O", 0.2122, 0.1829, 0.6806], ["O", 0.98, 0.739, 0.9221], ["O", 0.0367, 0.3219, 0.9244], ["O", 0.7435, 0.0014, 0.7369], ["Si", 0.3845, 0.8731, 0.8493], ["Be", 0.9813, 0.2961, 0.7002], ["O", 0.7132, 0.1661, 0.8557], ["O", 0.4394, 0.4152, 0.6598], ["O", 0.6099, 0.3209, 0.9513], ["Be", 0.9725, 0.1946, 0.9459], ["O", 0.3889, 0.501, 0.7093], ["O", 0.6693, 0.2984, 0.7311], ["Be", 0.0794, 0.2758, 0.741], ["O", 0.328, 0.1835, 0.6326], ["Si", 0.3469, 0.3962, 0.8152], ["Si", 0.6565, 0.8932, 0.8191], ["Si", 0.2938, 0.1138, 0.6963], ["O", 0.9802, 0.1673, 0.7148], ["O", 0.9671, 0.9121, 0.959], ["Si", 0.6701, 0.0286, 0.9474], ["Si", 0.6043, 0.2847, 0.6996], ["Be", 0.8173, 0.1459, 0.7607], ["O", 0.2585, 0.6988, 0.6368], ["O", 0.6788, 0.8922, 0.6317], ["O", 0.2251, 0.0261, 0.7249], ["O", 0.68, 0.0324, 0.9137], ["Be", 0.8186, 0.5331, 0.7099], ["Si", 0.3399, 0.7192, 0.6673], ["Si", 0.0187, 0.4582, 0.9307], ["Si", 0.85, 0.1638, 0.8472], ["O", 0.4576, 0.8482, 0.7445], ["O", 0.6503, 0.5199, 0.8305], ["Be", 0.2271, 0.2337, 0.7786], ["O", 0.3165, 0.7344, 0.8705], ["O", 0.441, 0.1591, 0.7594], ["Si", 0.6455, 0.603, 0.7508], ["Be", 0.2699, 0.3577, 0.8722], ["O", 0.9615, 0.2993, 0.8287], ["Be", 0.4951, 0.3194, 0.7727], ["O", 0.8609, 0.8748, 0.709], ["O", 0.6401, 0.8865, 0.7849], ["O", 0.451, 0.8758, 0.6764], ["O", 0.7081, 0.8983, 0.96], ["O", 0.3867, 0.3026, 0.7951], ["Si", 0.6674, 0.3904, 0.8204], ["Be", 0.0903, 0.6307, 0.6384], ["Si", 0.2836, 0.274, 0.6516], ["O", 0.7175, 0.5177, 0.9103], ["Si", 0.8134, 0.6564, 0.9285], ["O", 0.1874, 0.3262, 0.8028], ["O", 0.9726, 0.2339, 0.7679], ["O", 0.0533, 0.1877, 0.972], ["Be", 0.0793, 0.2862, 0.8934], ["O", 0.8044, 0.0312, 0.8273], ["O", 0.8947, 0.3159, 0.6789], ["O", 0.0288, 0.7153, 0.6268], ["O", 0.0054, 0.4667, 0.6332], ["O", 0.511, 0.4463, 0.7507], ["O", 0.19, 0.4431, 0.8771], ["Si", 0.2721, 0.0416, 0.7582], ["Be", 0.1941, 0.837, 0.7997], ["Si", 0.85, 0.0115, 0.7089], ["O", 0.0695, 0.4893, 0.797], ["O", 0.1693, 0.0107, 0.918], ["O", 0.7081, 0.1824, 0.7692], ["O", 0.1766, 0.0742, 0.7779], ["O", 0.5273, 0.9929, 0.962], ["O", 0.445, 0.2514, 0.7037], ["Be", 0.247, 0.1627, 0.9074], ["O", 0.0614, 0.5071, 0.963], ["Be", 0.7514, 0.7245, 0.7047], ["O", 0.0638, 0.5586, 0.853], ["Si", 0.5772, 0.1717, 0.8657], ["Si", 0.1009, 0.5681, 0.715], ["Be", 0.3087, 0.8031, 0.7519], ["Si", 0.621, 0.6245, 0.8122], ["Si", 0.8388, 0.907, 0.9401], ["O", 0.8528, 0.3981, 0.9262], ["O", 0.4444, 0.0165, 0.8685], ["O", 0.8107, 0.1655, 0.961], ["Si", 0.0917, 0.8836, 0.9383], ["Si", 0.8214, 0.0138, 0.6449], ["O", 0.8295, 0.4365, 0.8258], ["O", 0.4602, 0.4464, 0.9614], ["O", 0.2296, 0.3039, 0.7484], ["O", 0.8531, 0.1742, 0.6321], ["Be", 0.5822, 0.1688, 0.7525], ["O", 0.163, 0.6493, 0.7476], ["O", 0.4231, 0.6382, 0.6615], ["O", 0.6428, 0.6324, 0.6806], ["O", 0.792, 0.0235, 0.6782], ["Be", 0.0512, 0.321, 0.7944], ["O", 0.5921, 0.1499, 0.6835]]}, "definitions": "The barrier for holes is the channel's valence edge less the insulator's, and that for electrons is the insulator's conduction edge less the channel's. By our own rule, the glass's valence edge passes over one filled level for every 20 anions, which in oxides usually puts it 0.2 to 0.7 eV under the highest, and with nitrogen can put it further. Its conduction edge passes over up to as many empty levels that are spread over fewer than ten atoms.", "run_times": ["r²SCAN and HSE06 on the channel's crystal (4 atoms): 11 s on 16 vCPUs (Intel Xeon).", "melt, quench and vibrations of the glass with PET-MAD, 6 runs (125 atoms): 1,884 to 1,982 s each on 4 vCPUs (AMD EPYC).", "r²SCAN relaxation of the glass in the DFT code, 6 runs (125 atoms): 118 to 364 s each on 16 vCPUs (AMD EPYC).", "levels of the glass in the DFT code, once with HSE06 and twice with dielectric-dependent PBE0, 6 runs (125 atoms): 246 to 397 s each on 16 vCPUs (AMD EPYC, Intel Xeon).", "melt and quench of the insulator on the channel with PET-MAD, 10 runs (307 atoms): 826 to 3,410 s each on 16 vCPUs (AMD EPYC, Intel Xeon).", "r²SCAN relaxation of the stack in the DFT code, 10 runs (397 atoms): 290 to 1,645 s each on 16 vCPUs (AMD EPYC, Intel Xeon)."]}